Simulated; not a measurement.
{"formula": "Ba2Ag4In3Sn", "space_group": "P-4m2", "property": "surface energy and work function", "of": {"face": "(1 1 2)", "termination": "In, with Ag at 0.09 Å beneath it as cut"}, "method": {"name": "r²SCAN on a slab", "program": "dft", "known_error": "In our r²SCAN tests, work functions were 0.2 eV too low on average and up to 0.7 (37 faces of 16 crystals), and five elements' mean surface energies within 21% of measurement; compounds' are untested."}, "notes": ["The surface stress is rough: in our test on one face of a metal, it went from 0.8 to 1.9 N/m with the mesh and the thickness.", "The cut breaks 8.7 Ba–Ag (3.69 to 3.73 Å), 6.5 Ag–In (2.79 to 2.87 Å), 6.5 Ba–In (3.74 to 3.77 Å), 2.2 Ag–Ag (3.44 Å), 2.2 Ag–Sn (2.87 Å), 2.2 Ba–Sn (3.77 Å) and 2.2 In–Sn (3.44 Å) bonds per nm², for the two new faces together.", "The slab is bare and stoichiometric. A learned potential (PET-OMat) chose its cut and starting positions, from which r²SCAN relaxed it, with its middle held. A reconstruction may have been missed, and no other thickness was tried.", "The values leave out spin–orbit coupling."], "structure": {"cell": {"a": 4.862, "c": 11.427}, "sites": [["Ba", "2g", 0, 0.5, 0.2479], ["Ag", "1a", 0, 0, 0], ["Ag", "1b", 0.5, 0.5, 0], ["Ag", "2g", 0, 0.5, 0.6341], ["In", "1c", 0.5, 0.5, 0.5], ["In", "2g", 0, 0.5, 0.8804], ["Sn", "1d", 0, 0, 0.5]], "relaxed_in": "r²SCAN", "starting_structure": "a calculated one from the Alexandria database", "slab": {"atoms": 40, "thickness_A": 11.8, "surface_cell": {"a": 6.88, "b": 13.34, "gamma": 90.0}}}, "values": {"surface_energy_J_per_m2": 0.63, "work_function_eV": 3.33, "tensile_surface_stress_averaged_over_directions_N_per_m": 0.1, "outer_atoms_move_out_from_slab_middle_A": {"In": -0.13}}, "ground_state": {"method": "r²SCAN", "program": "dft", "energy_above_hull_meV_per_atom": 48, "magnetic_order": "none"}, "run_times": {"this_property": ["The learned potential PET-OMat, first guess at the structure, which DFT may not use (10 atoms): 14 s on 4 vCPUs (AMD EPYC).", "The learned potential PET-OMat, screening and relaxations of candidate slabs, 3 runs (at most 112 atoms): from 26 s (1 face) to 4.6 min (13 faces) on 16 vCPUs (Intel Xeon), summing to 5.5 min.", "r²SCAN relaxation in a fixed cell, 4 runs (cell with vacuum): from 40 s (10 atoms, 64 k-points, 4 steps) to 4.5 min (40 atoms, 18 k-points, 8 steps) on 16 vCPUs (Intel Xeon), summing to 8.1 min.", "r²SCAN single point, 7 runs: from 24 s (10 atoms, 840 k-points) to 2.2 min (40 atoms, 40 k-points, cell with vacuum) on 16 vCPUs (Intel Xeon), summing to 7.5 min.", "r²SCAN single point (10 atoms, 144 k-points, cell with vacuum): 2.5 min on 4 vCPUs (Intel Xeon).", "Together these used 5.8 vCPU-hours.", "These runs were for 4 cuts of its faces together."]}}